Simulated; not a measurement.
{"formula": "CsOsTeO6", "space_group": "Imma", "property": "relaxed structure and formation energy", "method": {"name": "r²SCAN", "program": "dft", "known_error": "On oxides and halides in our tests, it missed measured formation enthalpies by 0.07 eV per atom and volumes by 1% on average. Its competing phases and elements may have used any of our builds. Put on one zero, their energies agreed within 0.13 meV per atom in nine of ten, but about one magnetic run in fifty ended in another state."}, "notes": ["A learned potential took the relaxation's first steps, and DFT finished it. No distortion of lower symmetry was looked for, except any that an order of spins or orbitals brings, so the crystal may be unstable against one.", "The values with spin–orbit coupling rest on a further run, with no atom moved and the spins started along c. All the others leave it out.", "The hull is built from a list of measured and predicted phases of these elements, in the same method. Most of those were relaxed by a learned potential and then loosely by DFT, which in a few left the potential's cell as it was.", "In our tests the cohesive energies of 22 transition metals missed by 0.4 eV per atom on average, and a compound carries its elements' errors in proportion.", "A label such as O1 counts that element's sites, in the structure's order.", "The formation energy is relative to bcc Cs, hcp Os, trigonal Te and O₂ molecules.", "Its gap is called direct or indirect in the zone of the magnetic cell, which is twice as large as the crystal's primitive cell and folds its bands.", "With spin–orbit coupling a gap in r²SCAN is usually too narrow, so it needn't be nearer the real one than the gap without.", "The magnetic orders were compared without spin–orbit coupling, which is strong on Os, and can change which is lowest.", "r²SCAN can choose the wrong magnetic order, or give one to a crystal that really has none."], "caution": "Some of these results are doubtful; see the notes after them.", "structure": {"cell": {"a": 7.208, "b": 7.234, "c": 10.198}, "sites": [["Cs", "4e", 0, 0.25, 0.619], ["Os", "4c", 0.25, 0.25, 0.25], ["Te", "4a", 0, 0, 0], ["O", "4e", 0, 0.25, 0.3052], ["O", "4e", 0, 0.25, 0.9282], ["O", "16j", 0.1957, 0.0546, 0.1216]], "relaxed_in": "r²SCAN", "before_relaxation": {"source": "a calculated one from the Alexandria database", "space_group": "Imma", "cell": {"a": 7.264, "b": 7.41, "c": 10.377}, "sites": [["Cs", "4e", 0, 0.25, 0.6187], ["Os", "4c", 0.25, 0.25, 0.25], ["Te", "4a", 0, 0, 0], ["O", "4e", 0, 0.25, 0.2955], ["O", "4e", 0, 0.25, 0.926], ["O", "16j", 0.2042, 0.057, 0.1224]]}}, "values": {"formation_energy_eV_per_atom": -1.342, "energy_above_hull_meV_per_atom": 0, "cohesive_energy_eV_per_atom": 4.47, "band_gap_eV": 0.73, "gap_is_direct": true, "least_direct_gap_eV": 0.73, "density_g_per_cm3": 6.83, "volume_Å3_per_atom": 14.77, "magnetic_order": "antiferromagnetic", "kind_of_order_is_decided_in_this_method": true, "net_moment_μB_per_formula_unit": 0.0, "formation_energy_with_spin_orbit_eV_per_atom": -1.336, "band_gap_with_spin_orbit_eV": 0.61, "dimensions_of_bonding": 3, "is_polar": false, "nearest_neighbours_Å": {"Os–O": 1.89, "Te–O": 1.92, "Cs–O": 3.11}, "neighbours": {"Cs": "18 O at 3.11 to 3.72 Å", "Os": "6 O (2 at 1.89 and 4 at 1.97 Å) [OsO₆ octahedron]", "Te": "6 O (4 at 1.92 and 2 at 1.95 Å) [TeO₆ octahedron, angles 85 to 95°]", "O1": "2 Os at 1.89 Å (145° apart) and 1 Cs at 3.20 Å", "O2": "2 Te at 1.95 Å (136° apart) and 1 Cs at 3.15 Å", "O3": "1 Te at 1.92 Å, 1 Os at 1.97 Å (Te–O–Os 136°) and 2 Cs at 3.11 and 3.58 Å"}, "shortest_distances_of_other_pairs_Å": {"Os–Os": 3.6}, "lowest_mixture_of_other_formulas": [{"formula": "CsOs2O6", "space_group": "Fd-3m", "share_of_atoms": 0.5, "formation_energy_eV_per_atom": -1.361, "structure_is_from": "the Materials Project"}, {"formula": "CsTe2O6", "space_group": "R-3m", "share_of_atoms": 0.5, "formation_energy_eV_per_atom": -1.29, "structure_is_from": "the Materials Project"}], "energy_above_that_mixture_meV_per_atom": -16}, "notes_on_the_results": {"notes": ["Through its 6 O, Os shares corners with 2 Os (Os–O–Os 145°) and 4 Te. Through its 6 O, Te shares corners with 4 Os and 2 Te (Te–O–Te 136°). That count leaves out Cs.", "Another structure of this formula, one from our own calculations in space group P2_1/m, lies 1 meV per atom above the crystal, which counts as a tie, and has nearly the same volume.", "Its band edges weren't searched for again with spin–orbit coupling, so its gap with that may be too wide.", "Without a U, the gap in r²SCAN of a compound with moments on an open d shell can be several times too narrow."]}, "run_times": {"relaxation_and_ground_state": ["The learned potential PET-MAD, first guess at the structure, which DFT may not use (18 atoms): 10 s on 4 vCPUs (AMD EPYC).", "r²SCAN single point, 6 runs (18 atoms): from 7 s (72 k-points, light settings) to 16 s (48 k-points, spin-polarised) on 4 vCPUs (Intel Xeon), summing to 71 s.", "r²SCAN single point, 18 runs (spin-polarised): from 10 s (18 atoms, 72 k-points, light settings) to 47 s (36 atoms, 72 k-points) on 16 vCPUs (Intel Xeon), summing to 6.2 min.", "r²SCAN relaxation, 8 runs (spin-polarised): from 21 s (18 atoms, 144 k-points, 5 steps) to 69 s (72 atoms, 16 k-points, 7 steps) on 16 vCPUs (Intel Xeon), summing to 6.4 min.", "r²SCAN single point with band energies, 4 runs (36 atoms, spin-polarised): from 23 s (24 k-points, bands at 12 k-points) to 63 s (72 k-points, bands at 70 k-points) on 16 vCPUs (Intel Xeon), summing to 2.6 min.", "r²SCAN+SOC single point with band energies (36 atoms, 24 k-points, bands at 12 k-points): 98 s on 16 vCPUs (Intel Xeon).", "Together these used 4.6 vCPU-hours."]}}